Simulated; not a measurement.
{"formula": "RbK2Cu2Cl6", "space_group": "C2/m", "property": "plasma frequency and Fermi velocity", "method": {"name": "r²SCAN+U+rVV10 (U = 3 eV on Cu)", "program": "The DFT code and BoltzTraP2 26.3.1", "known_error": "In our tests on 28 metals, its plasma frequencies missed the measured ones by 13% in the median and were mostly too high, most of all in the magnets Fe and FeSn, at 1.7 and 2.6 times the measured."}, "notes": ["BoltzTraP2 interpolated the bands from 488 irreducible k-points. The sums over the Fermi surface are at 300 K, without spin–orbit coupling. The plasma frequency is Drude's, unscreened. All electrons are taken to have one mean free path λ, which isn't calculated. Correlations that make electrons heavier are left out.", "These figures depend on the U, and this method can leave a real Mott insulator metallic.", "These are the figures of the magnetic order that is given, and can change much with that order.", "The remaining notes are on the crystal's structure and ground state.", "r²SCAN+U+rVV10 can choose the wrong magnetic order, or give one to a crystal that really has none."], "caution": "Some of these results are doubtful; see the notes after them.", "structure": {"cell": {"a": 10.084, "b": 7.031, "c": 9.336, "beta": 106.61}, "sites": [["Rb", "2a", 0, 0, 0], ["K", "4i", 0.1848, 0, 0.6119], ["Cu", "4i", 0.4812, 0, 0.1762], ["Cl", "4i", 0.3159, 0, 0.9607], ["Cl", "8j", 0.0515, 0.2443, 0.3179]], "relaxed_in": "r²SCAN+U+rVV10 (U = 3 eV on Cu)", "starting_structure": "a calculated one from the Alexandria database"}, "values": {"plasma_frequency_eV": 0.94, "rms_fermi_velocity_1e5_m_per_s": 1.57, "resistivity_times_mean_free_path_1e-16_ohm_m2": 88.2, "lowest_plasma_frequency_eV": 0.06, "highest_plasma_frequency_eV": 1.63, "resistivity_times_mean_free_path_along_best_axis_1e-16_ohm_m2": 29.7, "resistivity_times_mean_free_path_along_worst_axis_1e-16_ohm_m2": null, "spin_polarisation_of_current_percent": -100}, "ground_state": {"method": "r²SCAN+U+rVV10", "program": "dft", "energy_above_hull_meV_per_atom": 74, "magnetic_order": "ferromagnetic", "kind_of_order_is_decided_in_this_method": false}, "notes_on_the_results": {"notes": ["The plasma frequency is 1.63 eV along b, 0.14 at 2° from c and 0.06 at 2° from the normal to the bc plane, with a root mean square of 0.94.", "The resistivity times λ is 29.7 × 10⁻¹⁶ Ω m² along b, 3100 along c and 19000 normal to the bc plane, with a harmonic mean of 88.2. A product of over 999 isn't given as a value, since it is only rough, and the k-mesh's noise can make it far too low.", "The mean plasma frequency is 0.00 eV for the majority spin and 0.94 eV for the minority spin, which add in squares. In these sums the two spins have 0.00 and 0.40 states per eV and atom. With one relaxation time, the current's spin polarisation is 100%, in favour of the minority spin.", "A plasma frequency under 0.2 eV may be mostly the k-mesh's noise.", "Its free electrons move almost only along one direction. Such a metal often opens a gap by a Peierls distortion, which needs a larger cell or less symmetry than the relaxation allows.", "The remaining notes are on the crystal's structure and ground state.", "The magnetic order is undecided, since the lowest states are too close to rank with confidence.", "The ground state's Fermi level lies about 0.2 eV above a gap of about 0.5 eV, with 1 electron between them for every 11 atoms, and about 0.3 eV below a gap of about 3.5 eV, with 1 hole between them for every 11 atoms.", "The crystal comes out as a metal with its U, which suits insulators: a U favours moments, and an order of charges or orbitals that would open a gap can be missed."]}, "run_times": {"this_property": ["r²SCAN+U+rVV10 single point with band energies, 5 runs (11 atoms, 384 k-points, spin-polarised): from 54 s (bands at 73 k-points) to 1.7 min (bands at 320 k-points) on 16 vCPUs (Intel Xeon), summing to 7.0 min.", "BoltzTraP2, band interpolation and Boltzmann transport, 3 runs (11 atoms, 2 bands): from 2 s (73 irreducible k-points) to 3 s (488 irreducible k-points) on 4 vCPUs (AMD EPYC), summing to 7 s.", "Together these used 1.9 vCPU-hours."]}}